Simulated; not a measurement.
{"material": "amorphous SiO₂/largely crystalline HfO₂ with an oxide layer of 75% In and 25% Ge", "family": "dipole layers between amorphous silica and largely crystalline hafnia", "design": {"dopant": "Ge", "codopant": "In", "share": 75}, "added_cations_1e14_per_cm2": {"Ge": 1.81, "In": 5.44}, "method": "Learned potentials made this structure. NEP89 quenched the two films, and PET-MAD relaxed them, and then, with every mass set to 25 u, melted the middle of the stack at 5000 K, held it at 3200 K for 4.5 ps, cooled it to 1400 K in 9 ps and then to 100 K, and relaxed it. r²SCAN at 500 eV (PAW, Γ point, dipole correction) then relaxed it for up to 12 steps, towards 0.12 eV/Å. Atoms tagged 0 stayed where the potentials put them, and those tagged 2 moved as one body. The undoped stacks' and crystalline oxides' values were calculated beforehand in the DFT code, with the same PAW files. A threshold shift is the vacuum step of a blank, which is the same stack with a layer of HfO₂, less this stack's.", "check_against_measurements": "This method missed its check: for six elements, differences between mean shifts were 0.32 V off, where 0.25 was allowed and predicting no change gives 0.44. That supports a large change's direction, and not its size. The other quantities are unchecked. No measured shift was compared for Ge. No measured shift was compared for In.", "limits": "There is no silicon channel, gate metal or fixed charge, and the layer was put at the interface by hand. The potentials have no explicit long-range electrostatics. PET-MAD's energies favour large dipoles more than r²SCAN's do, so it probably exaggerates differences between layers. The slab's free faces can set its gap. The melt's height is fixed by an assumed volume for each oxide, which the added thickness mostly repeats.", "note": "This is one small glass. Its step scatters from glass to glass by 0.6 to 1.2 V, depending on the layer, so only the mean of many is a prediction. A state's shares are as the DFT code divides it among the atoms, and another division would give other shares.", "zero_of_the_shifts": "The blank only adds HfO₂ to HfO₂, which should shift nothing, yet its vacuum step lies 0.26 ± 0.05 V from that of the stack with no layer, for an unknown cause. So the zero of these shifts is unsure by about that much, and those from the blank were mostly more negative than the measured ones. This layer's mean shift is negative from the blank and positive from the stack with no layer, so the calculation doesn't show which way it moves a threshold.", "threshold_shift_of_all_cells_V": {"mean": -0.143, "standard_error": 0.076, "cells": 127, "mean_from_the_stack_with_no_layer": 0.118}, "r2SCAN": {"vacuum_step_hafnia_less_silica_eV": -0.892, "slab_gap_eV": 3.03, "highest_filled_state_shares": {"O": 0.95, "Si": 0.0, "Hf": 0.05, "In": 0.0, "Ge": 0.0}, "lowest_empty_state_shares": {"O": 0.57, "Si": 0.04, "Hf": 0.04, "In": 0.34, "Ge": 0.01}, "threshold_shift_V": 0.125, "largest_force_left_eV_per_angstrom": 0.075, "dopants": {"Ge": {"effective_coordination_number": 4.28, "oxygen_bond_angstrom": 1.792, "share_of_its_oxygens_on_Si": 0.11, "share_of_its_oxygens_on_Hf": 0.78}, "In": {"effective_coordination_number": 4.55, "oxygen_bond_angstrom": 2.115, "share_of_its_oxygens_on_Si": 0.42, "share_of_its_oxygens_on_Hf": 0.54}}, "Si_O_Si_bridges": 42, "oxygens_on_one_Si": 12, "O_O_bonds": 0}, "structure_from_the_learned_potentials": {"cell_angstrom": [10.5, 10.5, 29.0], "elements": "O Si Si O O Si Si O O Si O O O O O O Si Si O O O O O Si O O O O O Si O O Si Si Si O O O O O Si O Si O O Si O Si O O O O O O Si Si Si O Si O Si O O O O O Si Si Si O O O O O Hf O O O O O Hf O Hf O Hf O O O O Hf O O O O O Hf O Hf Hf O Hf O O Hf Hf O O O O Hf O O Hf O O Hf Hf O Hf Hf O Hf Hf O O O Hf O O O O Hf O Hf O O Hf Hf O O O O O O In O O In O O In O In O O In In O O O O Ge Ge O O", "tags": "100010010110110111110011000011111010011100101100100110011100101100100111222212212121221211222221122221211212112212211212111111212112211222111111111111111111111111111", "positions_angstrom": [[1.997, 5.945, 10.333], [0.858, 0.258, 6.525], [0.683, 7.931, 6.177], [0.767, 7.976, 7.807], [6.587, 1.471, 9.742], [5.648, 7.048, 6.432], [1.409, 3.101, 6.59], [5.971, 6.144, 15.533], [6.904, 7.275, 5.379], [5.648, 7.404, 16.418], [1.337, 0.286, 15.047], [8.52, 2.298, 8.053], [3.122, 1.671, 10.342], [5.142, 0.152, 11.421], [2.857, 6.079, 7.897], [2.058, 7.86, 12.752], [5.652, 4.921, 14.533], [3.718, 0.958, 11.724], [8.687, 7.864, 10.959], [1.794, 8.789, 10.191], [10.346, 3.455, 6.332], [1.143, 9.414, 5.643], [0.928, 8.041, 15.579], [9.254, 9.35, 10.975], [4.306, 6.373, 5.776], [8.108, 4.556, 6.831], [7.948, 8.412, 7.464], [8.141, 2.042, 5.579], [7.968, 10.31, 11.306], [7.67, 2.609, 9.424], [9.418, 4.051, 12.853], [4.409, 6.478, 10.288], [8.355, 5.276, 13.052], [8.178, 8.204, 5.843], [6.504, 0.087, 10.555], [1.36, 10.481, 8.048], [1.685, 6.778, 5.649], [1.255, 3.495, 10.687], [6.373, 9.389, 9.467], [2.606, 10.328, 12.134], [8.206, 0.493, 6.133], [6.148, 6.028, 7.58], [9.111, 2.543, 12.306], [6.993, 0.261, 7.228], [1.539, 5.27, 12.733], [1.632, 9.111, 11.792], [1.627, 2.932, 8.177], [8.802, 3.104, 6.656], [9.952, 9.632, 9.545], [5.395, 8.51, 7.161], [6.852, 3.969, 9.082], [8.556, 2.718, 10.782], [7.628, 5.608, 11.624], [9.749, 0.4, 6.647], [2.838, 5.842, 6.303], [2.398, 2.954, 9.639], [8.654, 6.315, 10.585], [7.206, 4.612, 13.996], [6.639, 9.308, 7.896], [1.596, 1.596, 5.957], [0.994, 4.997, 11.214], [2.412, 4.269, 6.017], [4.158, 8.094, 16.55], [3.572, 4.069, 9.448], [9.667, 7.594, 5.654], [8.064, 9.692, 5.138], [3.331, 5.68, 9.394], [0.899, 9.18, 8.898], [7.376, 5.182, 8.148], [8.335, 6.112, 9.033], [10.412, 1.606, 12.4], [6.568, 8.606, 15.822], [4.556, 6.543, 22.05], [4.226, 8.292, 23.861], [3.078, 10.043, 23.435], [7.035, 4.793, 23.815], [0.6, 3.398, 17.875], [9.48, 8.296, 23.859], [7.078, 10.046, 21.856], [0.005, 9.433, 12.105], [0.414, 1.293, 22.329], [8.511, 5.199, 19.284], [5.671, 4.792, 22.337], [8.281, 8.495, 19.766], [3.081, 3.043, 23.433], [1.783, 4.798, 23.811], [6.042, 4.896, 20.069], [7.084, 6.537, 21.854], [8.159, 3.74, 17.213], [7.289, 10.3, 19.697], [4.554, 3.043, 22.042], [4.552, 10.046, 22.051], [9.805, 6.547, 22.046], [1.782, 1.293, 23.801], [9.479, 4.798, 23.862], [1.567, 10.032, 19.552], [3.853, 5.313, 16.914], [8.334, 6.543, 23.439], [5.669, 1.295, 22.34], [9.477, 1.289, 23.857], [8.332, 3.044, 23.444], [5.721, 10.106, 18.144], [1.828, 3.047, 21.849], [7.377, 3.325, 19.164], [9.629, 5.262, 17.487], [7.084, 3.044, 21.857], [0.548, 1.228, 20.253], [9.804, 3.047, 22.053], [9.106, 9.537, 14.884], [2.362, 9.298, 16.265], [9.798, 10.043, 22.04], [7.038, 8.293, 23.807], [1.039, 1.649, 16.68], [1.828, 10.04, 21.848], [1.833, 6.543, 21.849], [1.481, 2.942, 19.704], [7.291, 6.83, 19.746], [4.223, 1.298, 23.861], [4.344, 1.333, 18.691], [3.081, 6.542, 23.437], [2.379, 2.83, 15.801], [10.043, 0.597, 14.111], [4.27, 8.314, 18.782], [0.916, 4.867, 20.266], [8.199, 10.046, 17.537], [0.829, 8.144, 20.173], [0.419, 4.797, 22.334], [9.77, 1.832, 15.687], [1.785, 8.295, 23.806], [2.348, 8.678, 18.131], [5.709, 8.24, 20.246], [8.332, 10.042, 23.438], [7.035, 1.297, 23.816], [9.622, 8.813, 16.605], [5.943, 7.065, 18.02], [4.225, 4.789, 23.856], [0.418, 8.297, 22.331], [5.667, 8.294, 22.337], [3.327, 6.609, 19.489], [2.184, 1.32, 18.444], [5.7, 2.839, 18.176], [5.667, 1.11, 20.224], [8.888, 7.029, 17.083], [9.089, 6.562, 13.629], [7.654, 2.699, 15.428], [4.549, 5.376, 13.492], [3.426, 3.155, 19.426], [0.543, 6.579, 14.108], [0.907, 6.166, 18.138], [10.084, 5.636, 10.848], [3.456, 6.357, 12.133], [3.574, 10.08, 19.651], [4.138, 1.889, 15.019], [8.181, 1.555, 19.482], [6.359, 1.034, 15.668], [1.997, 4.757, 16.61], [4.52, 4.782, 18.707], [0.229, 5.184, 15.692], [8.214, 1.848, 13.518], [5.485, 3.471, 15.237], [3.648, 0.458, 16.521], [1.549, 6.516, 19.788], [6.703, 10.15, 16.619], [3.942, 1.898, 12.991], [0.549, 10.115, 17.444]]}, "structure_after_r2SCAN": {"cell_angstrom": [10.5, 10.5, 29.0], "elements": "O Si Si O O Si Si O O Si O O O O O O Si Si O O O O O Si O O O O O Si O O Si Si Si O O O O O Si O Si O O Si O Si O O O O O O Si Si Si O Si O Si O O O O O Si Si Si O O O O O Hf O O O O O Hf O Hf O Hf O O O O Hf O O O O O Hf O Hf Hf O Hf O O Hf Hf O O O O Hf O O Hf O O Hf Hf O Hf Hf O Hf Hf O O O Hf O O O O Hf O Hf O O Hf Hf O O O O O O In O O In O O In O In O O In In O O O O Ge Ge O O", "tags": "100010010110110111110011000011111010011100101100100110011100101100100111222212212121221211222221122221211212112212211212111111212112211222111111111111111111111111111", "positions_angstrom": [[2.064, 5.97, 10.336], [0.858, 0.258, 6.525], [0.683, 7.931, 6.177], [0.767, 7.976, 7.807], [6.604, 1.482, 9.767], [5.648, 7.048, 6.432], [1.409, 3.101, 6.59], [5.802, 6.219, 15.234], [6.904, 7.275, 5.379], [5.496, 7.454, 16.153], [1.203, 0.312, 14.866], [8.52, 2.298, 8.053], [3.131, 1.672, 10.261], [5.122, 0.15, 11.395], [2.857, 6.079, 7.897], [2.099, 7.937, 12.736], [5.603, 4.916, 14.318], [3.71, 0.991, 11.653], [8.648, 7.871, 10.899], [1.798, 8.797, 10.185], [10.346, 3.455, 6.332], [1.143, 9.414, 5.643], [0.783, 8.062, 15.446], [9.237, 9.342, 10.946], [4.306, 6.373, 5.776], [8.108, 4.556, 6.831], [7.948, 8.412, 7.464], [8.141, 2.042, 5.579], [7.964, 10.304, 11.304], [7.672, 2.618, 9.407], [9.442, 4.085, 12.789], [4.455, 6.55, 10.207], [8.34, 5.282, 12.96], [8.178, 8.204, 5.843], [6.501, 0.089, 10.557], [1.36, 10.481, 8.048], [1.685, 6.778, 5.649], [1.288, 3.536, 10.672], [6.373, 9.397, 9.464], [2.576, 10.398, 12.093], [8.206, 0.493, 6.133], [6.148, 6.028, 7.58], [9.136, 2.587, 12.212], [6.993, 0.261, 7.228], [1.548, 5.338, 12.711], [1.628, 9.162, 11.77], [1.627, 2.932, 8.177], [8.802, 3.104, 6.656], [9.952, 9.638, 9.533], [5.395, 8.51, 7.161], [6.852, 3.969, 9.082], [8.62, 2.784, 10.693], [7.647, 5.566, 11.511], [9.749, 0.4, 6.647], [2.838, 5.842, 6.303], [2.417, 2.984, 9.616], [8.682, 6.323, 10.528], [7.2, 4.619, 13.908], [6.639, 9.308, 7.896], [1.596, 1.596, 5.957], [1.028, 5.037, 11.196], [2.412, 4.269, 6.017], [4.013, 8.156, 16.259], [3.602, 4.087, 9.433], [9.667, 7.594, 5.654], [8.064, 9.692, 5.138], [3.384, 5.699, 9.371], [0.899, 9.18, 8.898], [7.376, 5.182, 8.148], [8.385, 6.102, 8.975], [10.401, 1.609, 12.289], [6.436, 8.645, 15.579], [4.38, 6.603, 21.783], [4.05, 8.353, 23.594], [2.901, 10.103, 23.168], [6.858, 4.853, 23.548], [0.409, 3.437, 17.657], [9.303, 8.356, 23.592], [6.901, 10.107, 21.589], [-0.009, 9.424, 12.079], [0.237, 1.353, 22.062], [8.34, 5.195, 19.121], [5.494, 4.852, 22.07], [8.129, 8.53, 19.53], [2.904, 3.103, 23.166], [1.606, 4.859, 23.544], [5.849, 4.955, 19.818], [6.907, 6.597, 21.587], [8.001, 3.761, 17.044], [7.124, 10.329, 19.454], [4.377, 3.103, 21.775], [4.376, 10.106, 21.784], [9.628, 6.607, 21.779], [1.605, 1.353, 23.534], [9.302, 4.859, 23.595], [1.418, 10.093, 19.322], [3.683, 5.343, 16.62], [8.157, 6.604, 23.172], [5.492, 1.356, 22.073], [9.3, 1.349, 23.59], [8.155, 3.104, 23.177], [5.571, 10.134, 17.896], [1.652, 3.107, 21.582], [7.178, 3.331, 18.99], [9.461, 5.265, 17.33], [6.907, 3.104, 21.59], [0.382, 1.286, 19.996], [9.628, 3.107, 21.786], [8.992, 9.502, 14.735], [2.236, 9.337, 16.035], [9.621, 10.104, 21.773], [6.861, 8.353, 23.54], [0.869, 1.68, 16.497], [1.652, 10.1, 21.581], [1.656, 6.603, 21.582], [1.324, 3.003, 19.47], [7.151, 6.867, 19.48], [4.046, 1.358, 23.594], [4.174, 1.378, 18.42], [2.904, 6.602, 23.17], [2.22, 2.848, 15.605], [9.908, 0.564, 13.953], [4.131, 8.376, 18.529], [0.736, 4.929, 20.002], [8.051, 10.078, 17.321], [0.667, 8.203, 19.9], [0.242, 4.858, 22.067], [9.605, 1.818, 15.519], [1.608, 8.355, 23.539], [2.221, 8.743, 17.889], [5.566, 8.3, 19.977], [8.155, 10.103, 23.17], [6.858, 1.358, 23.549], [9.478, 8.808, 16.47], [5.775, 7.101, 17.75], [4.048, 4.849, 23.589], [0.241, 8.357, 22.064], [5.49, 8.355, 22.07], [3.176, 6.668, 19.229], [2.025, 1.372, 18.23], [5.534, 2.875, 17.921], [5.516, 1.185, 19.958], [8.692, 7.045, 16.986], [9.005, 6.618, 13.495], [7.554, 2.711, 15.266], [4.584, 5.253, 13.159], [3.255, 3.231, 19.14], [0.451, 6.613, 13.996], [0.764, 6.219, 17.888], [10.145, 5.723, 10.804], [3.469, 6.468, 12.053], [3.428, 10.133, 19.409], [4.027, 1.97, 14.896], [8.029, 1.576, 19.256], [6.242, 1.055, 15.428], [1.815, 4.781, 16.394], [4.359, 4.852, 18.428], [0.017, 5.191, 15.51], [8.162, 1.885, 13.342], [5.408, 3.509, 15.075], [3.529, 0.515, 16.361], [1.4, 6.575, 19.535], [6.568, 10.178, 16.387], [3.929, 1.977, 12.874], [0.387, 10.156, 17.255]]}, "run_times": ["melt and quench of 2 cells with the learned potential PET-MAD, 64 runs (165 atoms): 2,403 to 6,592 s each on 4 vCPUs (AMD EPYC, Intel Xeon).", "r²SCAN relaxation, 128 runs (165 atoms): 144 to 1,420 s each on 16 vCPUs (AMD EPYC, Intel Xeon).", "HSE06 single point, 4 runs (165 atoms): 436 to 690 s each on 16 vCPUs (AMD EPYC, Intel Xeon)."]}